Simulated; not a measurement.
{"formula": "RbAg3S2", "space_group": "C2/m", "property": "point defect", "of": {"defect": "Dy on Ag's site", "site": ["Ag", "4i", 0.4025, 0, 0.3493]}, "method": {"name": "DD-RSH-CAM supercell at one k-point, with the atoms held where r²SCAN left them after a search in PBEsol, and corrected for its size, with the 4f electrons of Dy held in the core, as many as Dy³⁺ has", "program": "VASP 6.6.1, with our DFT code for the band gap and the permittivities, and pydefect 0.10.1 for the correction", "known_error": "This sort of defect wasn't checked systematically, but donors' levels deeper than 0.1 eV were 0.4 eV from measured ones on average, and anion vacancies' 0.2 eV; any level at which the 4f shell of Dy gains or loses an electron is missing, and so is any charge that needs one."}, "notes": ["Charges from +2 to 0 were calculated, in a supercell of 48 atoms whose images lie 9.8 Å apart. There, at one mean-value k-point, away from Γ, VASP relaxed twelve defect structures with PBEsol, and then, with r²SCAN, the best at each charge that the defect held. A relaxation stops, often at its first step in the second functional, once it is predicted to gain under 4 meV more in the first or 8 meV in the second, and that gain is counted. One that runs out of steps may have up to 50 meV left. The size correction (after Kumagai and Oba) uses a static permittivity of 10.2 to 16.2 by axis. Of three sites it is on the one that is lowest at a charge of +2, by 0.23 and 0.30 eV in PBEsol. Its other charges were started only there, and on another site its levels may differ.", "Only the nearest neighbours are listed, so longer bonds may be left out.", "A shallow level's depth isn't the hybrid's own, since the model takes its mass and permittivity from the study in r²SCAN.", "The remaining notes are on the crystal's structure and ground state.", "r²SCAN puts Cu's and Ag's filled d levels too high, so such a compound's gap is typically 0.6 to 1.1 eV too narrow, and can close."], "caution": "Some of these results are doubtful; see the notes after them.", "structure": {"cell": {"a": 16.073, "b": 4.298, "c": 8.858, "beta": 114.34}, "sites": [["Rb", "4i", 0.1329, 0, 0.0414], ["Ag", "4i", 0.0604, 0, 0.4054], ["Ag", "4i", 0.3111, 0, 0.5865], ["Ag", "4i", 0.4025, 0, 0.3493], ["S", "4i", 0.1967, 0, 0.704], ["S", "4i", 0.4805, 0, 0.773]], "relaxed_in": "r²SCAN", "starting_structure": "a calculated one from the Materials Project"}, "values": {"host_band_gap_eV": 1.55, "stable_charges": [2, 1, 0], "further_charges_may_be_stable": true, "transition_levels": [{"charges": "+2/+1", "above_valence_band_eV": 1.47, "below_conduction_band_eV": 0.08, "kind": "shallow donor"}, {"charges": "+1/0", "above_valence_band_eV": 1.53, "below_conduction_band_eV": 0.02, "kind": "shallow donor"}]}, "ground_state": {"method": "r²SCAN", "program": "our DFT code", "energy_above_hull_meV_per_atom": 9, "magnetic_order": "none"}, "notes_on_the_results": {"notes": ["VASP then ran DD-RSH-CAM on two of the defect's structures and on the perfect cell, with the atoms held. Those are the states that were stable in r²SCAN or might become so, and the hybrid hasn't tested any other charge. The valence-band top is the perfect cell's highest level, moved by r²SCAN's step from its k-point to the true top, and the gap of 1.6 eV is DD-RSH-CAM's by our DFT code. DD-RSH-CAM's share of exact exchange falls from 100% at short range to 15% at long range, which is the inverse of the crystal's electronic permittivity, and is half way between at 0.4 Å.", "As the Fermi level rises through the gap, the defect's charge goes from +2 to +1, then 0. (+2/+1) is shallow: no deeper state of its electron was found, and a hydrogen-like model with a calculated band mass of 0.26 free-electron masses binds it by roughly 0.084 eV. (+1/0) is shallow: no deeper state of its electron was found, and a hydrogen-like model with a calculated band mass of 0.26 free-electron masses binds it by roughly 0.021 eV. No negative state was found to be stable in the gap.", "Counting from the valence-band top, the study from r²SCAN's energies, in HSE06's gap of 1.1 eV, has (+2/+1) shallow, about 0.084 eV from the conduction-band bottom by a hydrogen-like model; (+1/0) shallow, about 0.021 eV from the conduction-band bottom by a hydrogen-like model.", "At a charge of +2, it has 4 S at 2.60 to 2.65 Å and 2 Ag at 3.07 Å, where Ag had 3 S at 2.53 to 2.60 Å and 3 Ag at 2.94 to 3.02 Å (of which 1 Ag is now 3.23 Å away), and one Ag atom has moved 0.7 Å away from the defect's site.", "In DD-RSH-CAM some of the charge is in a band at a charge of +1, so that state is left out.", "The 4f electrons of Dy are held in the core, so any band edge, level or trapping that they would bring is left out. No run was made at a negative charge, since the search stops where PBEsol shows no level of the defect's own for more electrons, so such a state isn't ruled out.", "These further numbers aren't settled. A state at a charge of +1 isn't counted, since some of the charge is in a band. If it is counted, then by DD-RSH-CAM's own states, at +2 and +1, (+2/+1) lies 0.13 eV inside the conduction band. The energy of so spread an electron depends on the cell. At its one k-point, the perfect crystal's lowest empty level lies 0.70 eV above the conduction-band bottom, and the electron gains up to 0.27 eV by exchange with itself.", "The remaining notes are on the crystal's structure and ground state.", "Another structure of this formula, one from OQMD in space group P-3m1, lies 6 meV per atom below the crystal."]}, "run_times": {"this_property": ["Our DFT code, r²SCAN DFPT permittivity and Born charges with their ground state (12 atoms, 144 k-points, 576-point k-mesh for the density and further k-points of its own for the field's response): 3.6 min on 16 vCPUs (AMD EPYC).", "Our DFT code, RPA@r²SCAN dielectric matrix at one q-point with its ground state (12 atoms, 3 k-points, 1,163 empty bands, 150 eV screening cutoff): 24 s on 16 vCPUs (AMD EPYC).", "Our DFT code, DD-RSH-CAM single point (12 atoms, 60 k-points): 1.9 min on 16 vCPUs (AMD EPYC).", "Our DFT code, DD-RSH-CAM's screened stand-in single point with band energies (12 atoms, 60 k-points, bands at 3 k-points): 3.0 min on 16 vCPUs (AMD EPYC).", "Our DFT code, r²SCAN single point (12 atoms, 36 k-points): 8 s on 4 vCPUs (AMD EPYC).", "Our DFT code, HSE06 single point with band energies (12 atoms, 60 k-points, bands at 3 k-points): 2.3 min on 16 vCPUs (AMD EPYC).", "Our DFT code, r²SCAN single point with band energies (12 atoms, 80 k-points, bands at 4 k-points): 14 s on 4 vCPUs (AMD EPYC).", "Our DFT code, r²SCAN DFPT Γ-point phonons, permittivity and Born charges with their ground state (12 atoms, 144 k-points, 576-point k-mesh for the density and further k-points of its own for the field's response): 3.9 min on 16 vCPUs (AMD EPYC).", "pydefect, finite-size charge corrections, 10 runs: 2 to 3 s each on 4 vCPUs, summing to 23 s.", "Its runs, timed or not, include those on the perfect crystal, and the semilocal search for the defect's structures."]}}